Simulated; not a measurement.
{"formula": "KPuTiO6", "space_group": "P-31c", "property": "magnetic ordering temperature, exchange couplings and magnons", "method": {"name": "r²SCAN+U (U = 1 eV on Pu and 1.4 eV on Ti) fit to collinear orders' energies, with a classical Monte Carlo", "program": "The DFT code and UppASD 6.0.2", "known_error": "Our tests had too few crystals with such spins to give its error."}, "notes": ["These values belong to the calculated collinear order, which may well not be the real one, and another order would have others.", "The couplings are from the energies of collinear orders, with the relaxed crystal held. 10 runs were made, in cells of up to 36 atoms. The k-meshes have 15 to 48 points.", "The Curie–Weiss temperature is much rougher than an ordering temperature, and can have the wrong sign where couplings compete.", "With the same couplings, quantum spins S would have mean-field and Curie–Weiss temperatures (S + 1)/S times as large as these classical ones.", "With a U the couplings and magnons may still be too strong. Classical spins order too low, which can hide that in the temperature.", "The remaining notes are on the crystal's structure and ground state.", "With spin–orbit coupling a gap in r²SCAN+U is usually too narrow, so it needn't be nearer the real one than the gap without.", "r²SCAN+U can choose the wrong magnetic order, or give one to a crystal that really has none."], "caution": "Some of these results are doubtful; see the notes after them.", "structure": {"cell": {"a": 5.346, "c": 11.67}, "sites": [["K", "2b", 0, 0, 0], ["Pu", "2c", "1/3", "2/3", 0.25], ["Ti", "2d", "2/3", "1/3", 0.25], ["O", "12i", 0.0037, 0.3806, 0.6589]], "relaxed_in": "r²SCAN+U (U = 1 eV on Pu and 1.4 eV on Ti)", "starting_structure": "a calculated one from the Alexandria database"}, "values": {"curie_temperature_K": null}, "ground_state": {"method": "r²SCAN+U", "program": "dft", "energy_above_hull_meV_per_atom": 134, "magnetic_order": "ferromagnetic", "kind_of_order_is_decided_in_this_method": false}, "notes_on_the_results": {"notes": ["Because of the f moments of Pu, none of the figures below is given as a value.", "They are fitted to E = −Σ J e·e over pairs of unit vectors, so a positive J favours parallel spins. There are 3 couplings, out to 8.5 Å, which take in those of longer bonds. The fit misses the energies by 0.00 meV per spin, where those energies span 0.17 meV per spin. The spins are Pu 1.0 μB, by the orders' net moments. Spin–orbit coupling is left out, and the functional describes the f moments of Pu badly, so what follows may be far from the truth. One of the orders lies 0.16 meV per spin below the calculated order.", "The chief couplings in meV, each with the first atom's number of such neighbours: Pu–Pu −0.04 (6 at 5.35 Å), 0.00 (6 at 6.60 Å), 0.00 (6 at 8.49 Å).", "All of one atom's couplings add up to: Pu −0.23 meV.", "Cooled in UppASD, the model ends in a spiral or canted state, 0.18 meV per spin below this order. In that state the Pu–Pu pairs at 5.35 Å that are parallel in this order have a mean cosine of −0.50, and the Pu–Pu pairs at 6.60 Å that are parallel in this order have a mean cosine of +0.05.", "In a classical Monte Carlo (UppASD) the cooled state orders at 0.15 K, against 0.47 K in mean field. That state isn't the collinear order that was calculated. In one direction its order has next to no stiffness, since its layers or chains are hardly coupled or since couplings cancel, and a lone layer or chain of such spins never quite orders. So the Monte Carlo's figure is only an estimate: the temperature at which the order spreads across the finite sample that was simulated, or across one of its layers. Whether and where the real crystal orders would depend on its anisotropy and on quantum fluctuations, which are left out. The Curie–Weiss temperature is −0.91 K for these classical spins.", "The remaining notes are on the crystal's structure and ground state.", "The ground state's moments on plutonium are the spins alone, without the orbital moments that spin–orbit coupling brings. The real moments on plutonium, and their order, may be quite different, or they may vanish.", "The magnetic order is undecided, since the lowest states are too close to rank with confidence.", "The gap depends on the order: in r²SCAN+U and on the same k-points, another state, with opposed spins and no net moment, has a gap that is 0.06 eV wider."]}, "run_times": {"this_property": ["r²SCAN+U single point, 2 runs (18 atoms, 48 k-points, spin-polarised): 23 to 35 s each on 4 vCPUs (AMD EPYC).", "r²SCAN+U single point, 8 runs (36 atoms, spin-polarised): from 24 s to 88 s (both of those: 15 k-points) on 16 vCPUs (Intel Xeon), summing to 5.8 min.", "UppASD, classical Heisenberg Monte Carlo temperature scan with the model's ground state (2 spins and 18 couplings per cell, supercells of some thousands of spins): 42 s on 16 vCPUs (AMD EPYC).", "Together these used 1.8 vCPU-hours."]}}